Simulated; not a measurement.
{"series": "On the (110) face of a rutile dioxide, a metal atom takes 1 acac", "what_changes": "the compound", "about": "These values are gathered from the members' own records, and the series may have further members that aren't given here. A pair of members is compared in the methods that have both. The methods disagree on it if two put it in opposite orders, each by more than any stated margin, and it's otherwise too close to tell if one is within that margin. Signs are counted likewise. A percentage is null where the mean size is within the margin. Agreement between methods doesn't show that they're right.", "quantities": [{"quantity": "the energy to take up the last ligand from its acid, in eV", "methods_and_checks": ["A model of a step in thermal atomic layer etching. Materials and reagents are varied systematically, so this pair needn't be a known or workable etch. Each value is the energy of its equation's right side less the left, so a large positive one is a very unfavourable step. What isn't in square brackets is a gas. Each gas is the one written molecule, though some would condense or form dimers, as those of Al and Ga do strongly. Plane-wave PAW DFT, with no zero-point terms. Learned potentials proposed the structures, r²SCAN+rVV10 converged them, and any other method is a single point on those. RPBE has no dispersion term, so can put a state that dispersion binds, as it does a large adsorbed molecule, far too high. This sort missed our check against whether acetylacetone etches oxide powders continuously, a little or not at all, which tests only an order. Over 9 cases, the energy of an atom's whole removal from one flat face in r²SCAN+rVV10 put 7 of 20 like pairs (35%) in the measured order, where the mark was 75% and chance gives 50%. So these energies alone don't tell which oxides an acid etches. No other acid was tested. Split afterwards, 4 of 6 pairs of one valence were right, but only 3 of the other 14. The likely reason is that these energies lack the entropy of the gas that is used up, and so favour a metal that takes more ligands. With two or more ligands on the atom, one search alone can miss a far lower form. "], "members": [{"member": "GeO₂", "note": "[surface] + Hacac → [Ge with 1 acac, 1 H]. acac is acetylacetonate. Its own record lists a doubt.", "r²SCAN+rVV10": -2.69, "HSE06-D3(BJ)": -2.59, "rev-vdW-DF2": -2.12, "RPBE": -0.4, "ωB97M-V": -2.87}, {"member": "SnO₂", "note": "[surface] + Hacac → [Sn with 1 acac, 1 H]. acac is acetylacetonate. Its own record lists a doubt.", "r²SCAN+rVV10": -3.22, "HSE06-D3(BJ)": -3.16, "rev-vdW-DF2": -2.56, "RPBE": -1.09, "ωB97M-V": -3.46}, {"member": "TiO₂", "note": "[surface] + Hacac → [Ti with 1 acac, 1 H]. acac is acetylacetonate. Its own record lists a doubt.", "r²SCAN+rVV10": -2.27, "HSE06-D3(BJ)": -2.29, "rev-vdW-DF2": -1.86, "RPBE": -0.25, "ωB97M-V": -2.37}], "agreement": {"margin": 0.03, "all methods but RPBE": {"on_each_member's_sign": {"agree": 3, "disagree": 0}, "on_each_pair's_order": {"agree": 3, "disagree": 0}}, "all methods": {"on_each_member's_sign": {"agree": 3, "disagree": 0}, "on_each_pair's_order": {"agree": 3, "disagree": 0}}, "HSE06-D3(BJ) against r²SCAN+rVV10": {"on_each_member's_sign": {"agree": 3, "disagree": 0}, "on_each_pair's_order": {"agree": 3, "disagree": 0}, "mean_difference": 0.0467, "mean_absolute_difference_as_percent_of_the_mean_size": 2.2, "mean_absolute_difference_in_changes_between_members_as_percent_of_their_mean_size": 12.6}, "rev-vdW-DF2 against r²SCAN+rVV10": {"on_each_member's_sign": {"agree": 3, "disagree": 0}, "on_each_pair's_order": {"agree": 3, "disagree": 0}, "mean_difference": 0.547, "mean_absolute_difference_as_percent_of_the_mean_size": 20.0, "mean_absolute_difference_in_changes_between_members_as_percent_of_their_mean_size": 26.3}, "ωB97M-V against r²SCAN+rVV10": {"on_each_member's_sign": {"agree": 3, "disagree": 0}, "on_each_pair's_order": {"agree": 3, "disagree": 0}, "mean_difference": -0.173, "mean_absolute_difference_as_percent_of_the_mean_size": 6.4, "mean_absolute_difference_in_changes_between_members_as_percent_of_their_mean_size": 14.7}, "RPBE against r²SCAN+rVV10": {"on_each_member's_sign": {"agree": 3, "disagree": 0}, "on_each_pair's_order": {"agree": 3, "disagree": 0}, "mean_difference": 2.15, "mean_absolute_difference_as_percent_of_the_mean_size": 78.7, "mean_absolute_difference_in_changes_between_members_as_percent_of_their_mean_size": 28.4}}}]}